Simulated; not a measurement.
{"formula": "KCeCr2O8", "space_group": "P-3m1", "property": "electric field gradients and quadrupole couplings", "method": {"name": "r²SCAN+U (U = 1 eV on Ce and 1 eV on Cr)", "program": "dft", "known_error": "In our tests on 74 crystals, none a known magnet or with a U, 83 quadrupole couplings lay typically 10% from the measured ones, but small ones can be far off, and in four salts with nearly degenerate d orbitals Fe's Mössbauer splittings were mostly 1.6 to 3 times too large."}, "notes": ["The gradients are for atoms at rest. Vzz is the tensor's principal value of largest size. A coupling is the size of eQVzz/h, for the isotope's tabulated quadrupole moment Q (Stone, IAEA, INDC(NDS)-0833, 2021). A site's number counts its element's sites in the structure's order.", "Spin–orbit coupling is left out, which can move the gradients at and beside Ce. In our tests it moved some heavy elements' by next to nothing, and Bi's in Bi₂Se₃ by over half.", "The gradients are those of the magnetic state, whose order, uneven filling of the orbitals or slight distortion can give a site a gradient or an asymmetry that the structure's symmetry forbids. Where it makes a site's atoms differ, the largest is given. An NQR line leaves out the hyperfine field of that order, which would split it.", "The remaining notes are on the crystal's structure and ground state.", "In our tests on UO₂, CeO₂ and CeF₃, the gap in r²SCAN+U was about 1 to 3 eV too narrow (against the measured gaps in Chen and Kaltsoyannis, J. Phys. Chem. C 126, 11426, 2022; Lukens et al., Chemical Science, 2023; and Itoh et al., Journal of Luminescence, 2009).", "r²SCAN+U can choose the wrong magnetic order, or give one to a crystal that really has none."], "caution": "The crystal's structure or ground state is in some doubt; see the notes after the results.", "structure": {"cell": {"a": 5.796, "c": 7.617}, "sites": [["K", "1a", 0, 0, 0], ["Ce", "1b", 0, 0, 0.5], ["Cr", "2d", "1/3", "2/3", 0.2241], ["O", "2d", "1/3", "2/3", 0.0152], ["O", "6i", 0.1778, 0.8222, 0.2966]], "relaxed_in": "r²SCAN+U (U = 1 eV on Ce and 1 eV on Cr)", "starting_structure": "a calculated one from the Alexandria database"}, "values": {"sites": {"K": {"Vzz_1e21_V_per_m2": -1.73, "asymmetry": 0.0, "Vzz_axis": "along c", "isotope": "39K", "quadrupole_coupling_size_MHz": 2.53, "highest_NQR_line_MHz": 1.26}, "Ce": {"Vzz_1e21_V_per_m2": null}, "Cr": {"Vzz_1e21_V_per_m2": -0.91, "asymmetry": 0.0, "isotope": "53Cr", "quadrupole_coupling_size_MHz": 3.31, "highest_NQR_line_MHz": 1.65}, "O1": {"Vzz_1e21_V_per_m2": 2.03, "asymmetry": 0.0, "isotope": "17O", "quadrupole_coupling_size_MHz": 1.26, "highest_NQR_line_MHz": 0.377}, "O2": {"Vzz_1e21_V_per_m2": 4.02, "asymmetry": 0.51, "isotope": "17O", "quadrupole_coupling_size_MHz": 2.49, "highest_NQR_line_MHz": 0.714}}}, "ground_state": {"method": "r²SCAN+U", "program": "dft", "energy_above_hull_meV_per_atom": 63, "magnetic_order": "ferromagnetic", "kind_of_order_is_decided_in_this_method": false}, "notes_on_the_results": {"notes": ["In 10²¹ V/m², Vzz comes out as −14.4 (asymmetry 0.00) at Ce. That isn't given as a value, since the f shell may be partly filled, and this calculation can't be relied on for which of its orbitals are filled.", "The remaining notes are on the crystal's structure and ground state.", "The magnetic order is undecided, since the lowest states are too close to rank with confidence.", "The electrons with a U may settle in several states, and this is the lowest that a search found in this cell."]}, "run_times": {"this_property": ["r²SCAN+U single point with electric field gradients (12 atoms, 192 k-points, spin-polarised): 35 s on 16 vCPUs (Intel Xeon)."]}}